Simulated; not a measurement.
{"formula": "Yb2Co(SO4)2(TeO3)2", "space_group": "P-1", "property": "band gap", "method": {"name": "HSE06, without phonons or spin–orbit coupling", "program": "dft", "known_error": "In our tests on 44 magnetic insulators of 3d metals, HSE06 missed the measured gap, mostly an edge of absorption, by 0.7 eV on average, and was usually too wide."}, "notes": ["The least direct gap is taken within one spin.", "HSE06 can hold up moments and open a false gap in a compound that is really a metal, as many with one d electron or a mixed valence are.", "Excitations within a partly filled d shell can absorb light far below this gap.", "Spin–orbit coupling, which is left out, splits a partly filled f shell, and may change this gap markedly.", "Coordinates of k are in the reciprocal axes of the conventional cell.", "The remaining notes are on the crystal's structure and ground state.", "r²SCAN binds trivalent Yb too weakly, by about 0.6 eV for each Yb atom beyond its usual error, and divalent YbCl₂ by 0.4, in our tests against measurement. It also puts Yb's filled 4f levels too high, which narrows the gap of a compound of divalent Yb or closes it.", "r²SCAN+U can choose the wrong magnetic order, or give one to a crystal that really has none."], "caution": "The crystal's structure or ground state is in some doubt; see the notes after the results.", "structure": {"cell": {"a": 5.424, "b": 8.085, "c": 8.021, "alpha": 112.78, "beta": 107.15, "gamma": 96.86}, "sites": [["Yb", "2i", 0.339, 0.2668, 0.4722], ["Co", "1a", 0, 0, 0], ["Te", "2i", 0.3661, 0.7319, 0.8468], ["S", "2i", 0.0839, 0.783, 0.2734], ["O", "2i", 0.0519, 0.8008, 0.7607], ["O", "2i", 0.0385, 0.2182, 0.918], ["O", "2i", 0.1258, 0.3135, 0.6877], ["O", "2i", 0.2073, 0.9747, 0.4296], ["O", "2i", 0.2954, 0.6827, 0.2697], ["O", "2i", 0.3635, 0.5709, 0.6023], ["O", "2i", 0.4014, 0.0826, 0.1656]], "relaxed_in": "r²SCAN+U (U = 2.3 eV on Co)", "starting_structure": "a calculated one from the Alexandria database"}, "values": {"band_gap_eV": 3.27, "gap_type": "between opposite spins", "valence_top_at": "zone-boundary point k = (0.5, 0.5, −0.5)", "conduction_bottom_at": "zone-boundary point k = (0.5, 0, −0.5)", "least_direct_gap_eV": 3.67, "least_direct_gap_at": "zone-boundary point k = (0, 0, 0.5)", "band_gap_with_spin_orbit_eV": null, "sizes_of_the_largest_moments_within_atomic_spheres_μB": {"Co": 2.62, "Yb": 0.99}}, "ground_state": {"method": "r²SCAN+U", "program": "dft", "energy_above_hull_meV_per_atom": 0, "band_gap_eV": 0.21, "band_gap_with_spin_orbit_eV": 0.27, "magnetic_order": "ferrimagnetic", "kind_of_order_is_decided_in_this_method": false}, "notes_on_the_results": {"notes": ["The valence top is in the minority spin, and the conduction bottom in the other.", "HSE06's result is from a start with the d or f orbitals filled another way.", "From the usual start a spin shrank or turned over, and the run ended 39 meV per atom higher, with no atom moved.", "HSE06 with spin–orbit coupling isn't set up here for magnets. The change that the coupling makes in r²SCAN+U would leave a gap of 3.33 eV, but what it does to this partly filled shell there needn't hold in HSE06.", "The remaining notes are on the crystal's structure and ground state.", "The magnetic order is undecided, since the lowest states are too close to rank with confidence."]}, "run_times": {"this_property": ["HSE06 single point with band energies, with its SCF unconverged (21 atoms, 36 k-points, bands at 7 k-points, spin-polarised): 3.9 min on 16 vCPUs (Intel Xeon).", "HSE06 single point with band energies, 2 runs (21 atoms, 36 k-points, bands at 7 k-points, spin-polarised): 24 to 25 min each on 16 vCPUs (Intel Xeon).", "PBEsol+U single point, 2 runs (21 atoms, 12 k-points, spin-polarised): 26 to 91 s each on 4 vCPUs (AMD EPYC).", "PBEsol+U search for the lowest filling of the orbitals (21 atoms, 12 k-points, spin-polarised, light settings): 2.0 min on 4 vCPUs (AMD EPYC).", "Together these used 14 vCPU-hours."]}}